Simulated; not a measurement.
{"series": "On fluorinated β-Ga₂O₃(010), with 11.6 F per nm², one Ga atom takes one H after another", "what_changes": "their number", "about": "These values are gathered from the members' own records, and the series may have further members that aren't given here. A pair of members is compared in the methods that have both. The methods disagree on it if two put it in opposite orders, each by more than any stated margin, and it's otherwise too close to tell if one is within that margin. Signs are counted likewise. A percentage is null where the mean size is within the margin. Agreement between methods doesn't show that they're right.", "quantities": [{"quantity": "the energy to take up the last ligand from its acid, in eV", "methods_and_checks": ["A model of a step in thermal atomic layer etching. Materials and reagents are varied systematically, so this pair needn't be a known or workable etch. Each value is the energy of its equation's right side less the left, so a large positive one is a very unfavourable step. What isn't in square brackets is a gas. Each gas is the one written molecule, though some would condense or form dimers, as those of Al and Ga do strongly. Plane-wave PAW DFT, with no zero-point terms. Learned potentials proposed the structures, r²SCAN+rVV10 converged them, and any other method is a single point on those. RPBE has no dispersion term, so can put a state that dispersion binds, as it does a large adsorbed molecule, far too high. This sort missed our check against the temperatures at which chlorosilanes and TiCl₄ begin to etch fluoride powders, which tests only an order. Over 17 cases, the energy of an atom's whole removal from one flat face in r²SCAN+rVV10 put 28 of 38 like pairs (74%) in the measured order, where the mark was 75% and chance gives 50%. Those cases rest on seven slabs, and no other ligand or sort of surface was tested. With two or more ligands on the atom, one search alone can miss a far lower form. "], "members": [{"member": "1", "note": "[surface] + H₂ → [Ga with 1 H] + HF. With 1 H, 2 of the surface's own F have gone to new sites, and that state's energy includes this, on which the methods can differ much. By a learned potential, the surface with 1 H on its Ga atom and 1 F fewer is metastable by about 0.5 eV. The whole face can rebuild to a lower form.", "r²SCAN+rVV10": 0.9, "HSE06-D3(BJ)": 0.49, "rev-vdW-DF2": 0.6, "RPBE": 0.16, "ωB97M-V": 0.82}, {"member": "2", "note": "[Ga with 1 H] + H₂ → [Ga with 2 H] + HF. With 1 H, 2 of the surface's own F have gone to new sites, and that state's energy includes this, on which the methods can differ much. With 2 H, 2 of the surface's own F have gone to new sites, and that state's energy includes this, on which the methods can differ much. By a learned potential, the surface with 2 H on its Ga atom and 2 F fewer is metastable by about 1.3 eV. The whole face can rebuild to a lower form.", "r²SCAN+rVV10": 1.59, "HSE06-D3(BJ)": 1.34, "rev-vdW-DF2": 1.37, "RPBE": 1.12, "ωB97M-V": 1.55}, {"member": "3", "note": "One of its states wasn't found as a sound minimum, though it may have one."}], "agreement": {"margin": 0.03, "all methods but RPBE": {"on_each_member's_sign": {"agree": 2, "disagree": 0}, "on_each_pair's_order": {"agree": 1, "disagree": 0}}, "all methods": {"on_each_member's_sign": {"agree": 2, "disagree": 0}, "on_each_pair's_order": {"agree": 1, "disagree": 0}}, "HSE06-D3(BJ) against r²SCAN+rVV10": {"on_each_member's_sign": {"agree": 2, "disagree": 0}, "on_each_pair's_order": {"agree": 1, "disagree": 0}, "mean_difference": -0.33, "mean_absolute_difference_as_percent_of_the_mean_size": 26.5, "mean_absolute_difference_in_changes_between_members_as_percent_of_their_mean_size": 23.2}, "rev-vdW-DF2 against r²SCAN+rVV10": {"on_each_member's_sign": {"agree": 2, "disagree": 0}, "on_each_pair's_order": {"agree": 1, "disagree": 0}, "mean_difference": -0.26, "mean_absolute_difference_as_percent_of_the_mean_size": 20.9, "mean_absolute_difference_in_changes_between_members_as_percent_of_their_mean_size": 11.6}, "ωB97M-V against r²SCAN+rVV10": {"on_each_member's_sign": {"agree": 2, "disagree": 0}, "on_each_pair's_order": {"agree": 1, "disagree": 0}, "mean_difference": -0.06, "mean_absolute_difference_as_percent_of_the_mean_size": 4.8, "mean_absolute_difference_in_changes_between_members_as_percent_of_their_mean_size": 5.8}, "RPBE against r²SCAN+rVV10": {"on_each_member's_sign": {"agree": 2, "disagree": 0}, "on_each_pair's_order": {"agree": 1, "disagree": 0}, "mean_difference": -0.605, "mean_absolute_difference_as_percent_of_the_mean_size": 48.6, "mean_absolute_difference_in_changes_between_members_as_percent_of_their_mean_size": 39.1}}}, {"quantity": "the energy for the atom to leave with its ligands, in eV", "methods_and_checks": ["A model of a step in thermal atomic layer etching. Materials and reagents are varied systematically, so this pair needn't be a known or workable etch. Each value is the energy of its equation's right side less the left, so a large positive one is a very unfavourable step. What isn't in square brackets is a gas. Each gas is the one written molecule, though some would condense or form dimers, as those of Al and Ga do strongly. Plane-wave PAW DFT, with no zero-point terms. Learned potentials proposed the structures, r²SCAN+rVV10 converged them, and any other method is a single point on those. RPBE has no dispersion term, so can put a state that dispersion binds, as it does a large adsorbed molecule, far too high. This sort missed our check against the temperatures at which chlorosilanes and TiCl₄ begin to etch fluoride powders, which tests only an order. Over 17 cases, the energy of an atom's whole removal from one flat face in r²SCAN+rVV10 put 28 of 38 like pairs (74%) in the measured order, where the mark was 75% and chance gives 50%. Those cases rest on seven slabs, and no other ligand or sort of surface was tested. With two or more ligands on the atom, one search alone can miss a far lower form. "], "members": [{"member": "1", "note": "[Ga with 1 H] → [vacancy] + GaHF₂. With 1 H, 2 of the surface's own F have gone to new sites, and that state's energy includes this, on which the methods can differ much. By a learned potential, the surface with 1 H on its Ga atom and 1 F fewer is metastable by about 0.5 eV. In r²SCAN+rVV10 the vacancy can heal by 1.2 eV. The whole face can rebuild to a lower form.", "r²SCAN+rVV10": 4.39, "HSE06-D3(BJ)": 4.05, "rev-vdW-DF2": 3.64, "RPBE": 2.27, "ωB97M-V": 4.3}, {"member": "2", "note": "[Ga with 2 H] → [vacancy] + GaH₂F. With 2 H, 2 of the surface's own F have gone to new sites, and that state's energy includes this, on which the methods can differ much. By a learned potential, the surface with 2 H on its Ga atom and 2 F fewer is metastable by about 1.3 eV. In r²SCAN+rVV10 the vacancy can heal by 1.2 eV. The whole face can rebuild to a lower form.", "r²SCAN+rVV10": 3.53, "HSE06-D3(BJ)": 3.29, "rev-vdW-DF2": 2.96, "RPBE": 1.77, "ωB97M-V": 3.38}, {"member": "3", "note": "One of its states wasn't found as a sound minimum, though it may have one."}], "agreement": {"margin": 0.03, "all methods but RPBE": {"on_each_member's_sign": {"agree": 2, "disagree": 0}, "on_each_pair's_order": {"agree": 1, "disagree": 0}}, "all methods": {"on_each_member's_sign": {"agree": 2, "disagree": 0}, "on_each_pair's_order": {"agree": 1, "disagree": 0}}, "HSE06-D3(BJ) against r²SCAN+rVV10": {"on_each_member's_sign": {"agree": 2, "disagree": 0}, "on_each_pair's_order": {"agree": 1, "disagree": 0}, "mean_difference": -0.29, "mean_absolute_difference_as_percent_of_the_mean_size": 7.3, "mean_absolute_difference_in_changes_between_members_as_percent_of_their_mean_size": 11.6}, "rev-vdW-DF2 against r²SCAN+rVV10": {"on_each_member's_sign": {"agree": 2, "disagree": 0}, "on_each_pair's_order": {"agree": 1, "disagree": 0}, "mean_difference": -0.66, "mean_absolute_difference_as_percent_of_the_mean_size": 16.7, "mean_absolute_difference_in_changes_between_members_as_percent_of_their_mean_size": 20.9}, "ωB97M-V against r²SCAN+rVV10": {"on_each_member's_sign": {"agree": 2, "disagree": 0}, "on_each_pair's_order": {"agree": 1, "disagree": 0}, "mean_difference": -0.12, "mean_absolute_difference_as_percent_of_the_mean_size": 3.0, "mean_absolute_difference_in_changes_between_members_as_percent_of_their_mean_size": 7.0}, "RPBE against r²SCAN+rVV10": {"on_each_member's_sign": {"agree": 2, "disagree": 0}, "on_each_pair's_order": {"agree": 1, "disagree": 0}, "mean_difference": -1.94, "mean_absolute_difference_as_percent_of_the_mean_size": 49.0, "mean_absolute_difference_in_changes_between_members_as_percent_of_their_mean_size": 41.9}}}, {"quantity": "the energy of the whole removal from this site, in eV", "methods_and_checks": ["A model of a step in thermal atomic layer etching. Materials and reagents are varied systematically, so this pair needn't be a known or workable etch. Each value is the energy of its equation's right side less the left, so a large positive one is a very unfavourable step. What isn't in square brackets is a gas. Each gas is the one written molecule, though some would condense or form dimers, as those of Al and Ga do strongly. Plane-wave PAW DFT, with no zero-point terms. Learned potentials proposed the structures, r²SCAN+rVV10 converged them, and any other method is a single point on those. RPBE has no dispersion term, so can put a state that dispersion binds, as it does a large adsorbed molecule, far too high. This sort missed our check against the temperatures at which chlorosilanes and TiCl₄ begin to etch fluoride powders, which tests only an order. Over 17 cases, the energy of an atom's whole removal from one flat face in r²SCAN+rVV10 put 28 of 38 like pairs (74%) in the measured order, where the mark was 75% and chance gives 50%. Those cases rest on seven slabs, and no other ligand or sort of surface was tested. With two or more ligands on the atom, one search alone can miss a far lower form. "], "members": [{"member": "1", "note": "[surface] + H₂ → [vacancy] + GaHF₂ + HF. In r²SCAN+rVV10 the vacancy can heal by 1.2 eV. The whole face can rebuild to a lower form.", "r²SCAN+rVV10": 5.29, "HSE06-D3(BJ)": 4.54, "rev-vdW-DF2": 4.24, "RPBE": 2.43, "ωB97M-V": 5.12}, {"member": "2", "note": "[surface] + 2 H₂ → [vacancy] + GaH₂F + 2 HF. In r²SCAN+rVV10 the vacancy can heal by 1.2 eV. The whole face can rebuild to a lower form.", "r²SCAN+rVV10": 6.02, "HSE06-D3(BJ)": 5.12, "rev-vdW-DF2": 4.93, "RPBE": 3.05, "ωB97M-V": 5.75}, {"member": "3", "note": "[surface] + 3 H₂ → [vacancy] + GaH₃ + 3 HF. In r²SCAN+rVV10 the vacancy can heal by 1.2 eV. The whole face can rebuild to a lower form.", "r²SCAN+rVV10": 6.92, "HSE06-D3(BJ)": 5.87, "rev-vdW-DF2": 5.83, "RPBE": 3.86, "ωB97M-V": 6.55}], "agreement": {"margin": 0.03, "all methods but RPBE": {"on_each_member's_sign": {"agree": 3, "disagree": 0}, "on_each_pair's_order": {"agree": 3, "disagree": 0}}, "all methods": {"on_each_member's_sign": {"agree": 3, "disagree": 0}, "on_each_pair's_order": {"agree": 3, "disagree": 0}}, "HSE06-D3(BJ) against r²SCAN+rVV10": {"on_each_member's_sign": {"agree": 3, "disagree": 0}, "on_each_pair's_order": {"agree": 3, "disagree": 0}, "mean_difference": -0.9, "mean_absolute_difference_as_percent_of_the_mean_size": 14.8, "mean_absolute_difference_in_changes_between_members_as_percent_of_their_mean_size": 18.4}, "rev-vdW-DF2 against r²SCAN+rVV10": {"on_each_member's_sign": {"agree": 3, "disagree": 0}, "on_each_pair's_order": {"agree": 3, "disagree": 0}, "mean_difference": -1.08, "mean_absolute_difference_as_percent_of_the_mean_size": 17.7, "mean_absolute_difference_in_changes_between_members_as_percent_of_their_mean_size": 2.5}, "ωB97M-V against r²SCAN+rVV10": {"on_each_member's_sign": {"agree": 3, "disagree": 0}, "on_each_pair's_order": {"agree": 3, "disagree": 0}, "mean_difference": -0.27, "mean_absolute_difference_as_percent_of_the_mean_size": 4.4, "mean_absolute_difference_in_changes_between_members_as_percent_of_their_mean_size": 12.3}, "RPBE against r²SCAN+rVV10": {"on_each_member's_sign": {"agree": 3, "disagree": 0}, "on_each_pair's_order": {"agree": 3, "disagree": 0}, "mean_difference": -2.96, "mean_absolute_difference_as_percent_of_the_mean_size": 48.8, "mean_absolute_difference_in_changes_between_members_as_percent_of_their_mean_size": 12.3}}}, {"quantity": "the energy to take up the last ligand from another reagent, in eV", "methods_and_checks": ["A model of a step in thermal atomic layer etching. Materials and reagents are varied systematically, so this pair needn't be a known or workable etch. Each value is the energy of its equation's right side less the left, so a large positive one is a very unfavourable step. What isn't in square brackets is a gas. Each gas is the one written molecule, though some would condense or form dimers, as those of Al and Ga do strongly. Plane-wave PAW DFT, with no zero-point terms. Learned potentials proposed the structures, r²SCAN+rVV10 converged them, and any other method is a single point on those. RPBE has no dispersion term, so can put a state that dispersion binds, as it does a large adsorbed molecule, far too high. This sort missed our check against the temperatures at which chlorosilanes and TiCl₄ begin to etch fluoride powders, which tests only an order. Over 17 cases, the energy of an atom's whole removal from one flat face in r²SCAN+rVV10 put 28 of 38 like pairs (74%) in the measured order, where the mark was 75% and chance gives 50%. Those cases rest on seven slabs, and no other ligand or sort of surface was tested. With two or more ligands on the atom, one search alone can miss a far lower form. "], "members": [{"member": "1", "note": "[surface] + SiH₄ → [Ga with 1 H] + SiH₃F. With 1 H, 2 of the surface's own F have gone to new sites, and that state's energy includes this, on which the methods can differ much. By a learned potential, the surface with 1 H on its Ga atom and 1 F fewer is metastable by about 0.5 eV. The whole face can rebuild to a lower form.", "r²SCAN+rVV10": -0.26, "HSE06-D3(BJ)": -0.51, "rev-vdW-DF2": -0.5, "RPBE": -0.82, "ωB97M-V": -0.29}, {"member": "2", "note": "[Ga with 1 H] + SiH₄ → [Ga with 2 H] + SiH₃F. With 1 H, 2 of the surface's own F have gone to new sites, and that state's energy includes this, on which the methods can differ much. With 2 H, 2 of the surface's own F have gone to new sites, and that state's energy includes this, on which the methods can differ much. By a learned potential, the surface with 2 H on its Ga atom and 2 F fewer is metastable by about 1.3 eV. The whole face can rebuild to a lower form.", "r²SCAN+rVV10": 0.44, "HSE06-D3(BJ)": 0.34, "rev-vdW-DF2": 0.27, "RPBE": 0.15, "ωB97M-V": 0.45}, {"member": "3", "note": "One of its states wasn't found as a sound minimum, though it may have one."}], "agreement": {"margin": 0.03, "all methods but RPBE": {"on_each_member's_sign": {"agree": 2, "disagree": 0}, "on_each_pair's_order": {"agree": 1, "disagree": 0}}, "all methods": {"on_each_member's_sign": {"agree": 2, "disagree": 0}, "on_each_pair's_order": {"agree": 1, "disagree": 0}}, "HSE06-D3(BJ) against r²SCAN+rVV10": {"on_each_member's_sign": {"agree": 2, "disagree": 0}, "on_each_pair's_order": {"agree": 1, "disagree": 0}, "mean_difference": -0.175, "mean_absolute_difference_as_percent_of_the_mean_size": 50.0, "mean_absolute_difference_in_changes_between_members_as_percent_of_their_mean_size": 21.4}, "rev-vdW-DF2 against r²SCAN+rVV10": {"on_each_member's_sign": {"agree": 2, "disagree": 0}, "on_each_pair's_order": {"agree": 1, "disagree": 0}, "mean_difference": -0.205, "mean_absolute_difference_as_percent_of_the_mean_size": 58.6, "mean_absolute_difference_in_changes_between_members_as_percent_of_their_mean_size": 10.0}, "ωB97M-V against r²SCAN+rVV10": {"on_each_member's_sign": {"agree": 2, "disagree": 0}, "on_each_pair's_order": {"agree": 1, "disagree": 0}, "mean_difference": -0.01, "mean_absolute_difference_as_percent_of_the_mean_size": 5.7, "mean_absolute_difference_in_changes_between_members_as_percent_of_their_mean_size": 5.7}, "RPBE against r²SCAN+rVV10": {"on_each_member's_sign": {"agree": 2, "disagree": 0}, "on_each_pair's_order": {"agree": 1, "disagree": 0}, "mean_difference": -0.425, "mean_absolute_difference_as_percent_of_the_mean_size": 121.4, "mean_absolute_difference_in_changes_between_members_as_percent_of_their_mean_size": 38.6}}}, {"quantity": "the energy of the whole removal from this site by that reagent, in eV", "methods_and_checks": ["A model of a step in thermal atomic layer etching. Materials and reagents are varied systematically, so this pair needn't be a known or workable etch. Each value is the energy of its equation's right side less the left, so a large positive one is a very unfavourable step. What isn't in square brackets is a gas. Each gas is the one written molecule, though some would condense or form dimers, as those of Al and Ga do strongly. Plane-wave PAW DFT, with no zero-point terms. Learned potentials proposed the structures, r²SCAN+rVV10 converged them, and any other method is a single point on those. RPBE has no dispersion term, so can put a state that dispersion binds, as it does a large adsorbed molecule, far too high. This sort missed our check against the temperatures at which chlorosilanes and TiCl₄ begin to etch fluoride powders, which tests only an order. Over 17 cases, the energy of an atom's whole removal from one flat face in r²SCAN+rVV10 put 28 of 38 like pairs (74%) in the measured order, where the mark was 75% and chance gives 50%. Those cases rest on seven slabs, and no other ligand or sort of surface was tested. With two or more ligands on the atom, one search alone can miss a far lower form. "], "members": [{"member": "1", "note": "[surface] + SiH₄ → [vacancy] + GaHF₂ + SiH₃F. In r²SCAN+rVV10 the vacancy can heal by 1.2 eV. The whole face can rebuild to a lower form.", "r²SCAN+rVV10": 4.13, "HSE06-D3(BJ)": 3.54, "rev-vdW-DF2": 3.14, "RPBE": 1.46, "ωB97M-V": 4.02}, {"member": "2", "note": "[surface] + 2 SiH₄ → [vacancy] + GaH₂F + 2 SiH₃F. In r²SCAN+rVV10 the vacancy can heal by 1.2 eV. The whole face can rebuild to a lower form.", "r²SCAN+rVV10": 3.71, "HSE06-D3(BJ)": 3.13, "rev-vdW-DF2": 2.73, "RPBE": 1.1, "ωB97M-V": 3.55}, {"member": "3", "note": "[surface] + 3 SiH₄ → [vacancy] + GaH₃ + 3 SiH₃F. In r²SCAN+rVV10 the vacancy can heal by 1.2 eV. The whole face can rebuild to a lower form.", "r²SCAN+rVV10": 3.45, "HSE06-D3(BJ)": 2.87, "rev-vdW-DF2": 2.53, "RPBE": 0.94, "ωB97M-V": 3.24}], "agreement": {"margin": 0.03, "all methods but RPBE": {"on_each_member's_sign": {"agree": 3, "disagree": 0}, "on_each_pair's_order": {"agree": 3, "disagree": 0}}, "all methods": {"on_each_member's_sign": {"agree": 3, "disagree": 0}, "on_each_pair's_order": {"agree": 3, "disagree": 0}}, "HSE06-D3(BJ) against r²SCAN+rVV10": {"on_each_member's_sign": {"agree": 3, "disagree": 0}, "on_each_pair's_order": {"agree": 3, "disagree": 0}, "mean_difference": -0.583, "mean_absolute_difference_as_percent_of_the_mean_size": 15.5, "mean_absolute_difference_in_changes_between_members_as_percent_of_their_mean_size": 1.5}, "rev-vdW-DF2 against r²SCAN+rVV10": {"on_each_member's_sign": {"agree": 3, "disagree": 0}, "on_each_pair's_order": {"agree": 3, "disagree": 0}, "mean_difference": -0.963, "mean_absolute_difference_as_percent_of_the_mean_size": 25.6, "mean_absolute_difference_in_changes_between_members_as_percent_of_their_mean_size": 10.3}, "ωB97M-V against r²SCAN+rVV10": {"on_each_member's_sign": {"agree": 3, "disagree": 0}, "on_each_pair's_order": {"agree": 3, "disagree": 0}, "mean_difference": -0.16, "mean_absolute_difference_as_percent_of_the_mean_size": 4.3, "mean_absolute_difference_in_changes_between_members_as_percent_of_their_mean_size": 14.7}, "RPBE against r²SCAN+rVV10": {"on_each_member's_sign": {"agree": 3, "disagree": 0}, "on_each_pair's_order": {"agree": 3, "disagree": 0}, "mean_difference": -2.6, "mean_absolute_difference_as_percent_of_the_mean_size": 69.0, "mean_absolute_difference_in_changes_between_members_as_percent_of_their_mean_size": 23.5}}}]}